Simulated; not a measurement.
{"subject": "A step of wet etching: the Si–Si bond of SiH₃–SiH₃, attacked in water by Cl₂, as an oxidant, with 3 further water molecules", "context": "The cluster is a free molecule that stands for one site of silicon, with no lattice to hold it. The etchant is met in HCl with an oxidant. Clusters and etchants are crossed systematically, so this needn't be a workable etch, and one step's rate isn't a film's etch rate.", "cluster_smiles": "[SiH3:1][SiH3:2]", "etchant_smiles": "[Cl:3][Cl:4]", "numbered_atoms": "1 is the centre, 2 leaves it, and 3 or an atom like it attacks, and parts from 4. Protons on N, O, S and halogens are free to move, so the names are of the starting forms.", "total_charge": 0, "method": {"search": "A learned potential (OrbMol-v2), with a correction for the solvent that we fitted to DFT, searched at random for the complexes, intermediates and saddles, with protons passing directly or by way of the other molecules. It kept only paths on which the named etchant breaks the named bond, though a water may bind the centre too, and which leave the cluster's other bonds whole. So an attack by another of the molecules, on another bond or on a capping group may be faster. Most of that search ran on a quicker network that we taught to copy the potential, which then refined the lowest. All structures are closed shells, so no path by way of radicals, or of the solid's own electrons and holes, was searched.", "structures_and_vibrations": "B3LYP-D4 in PySCF, in a C-PCM continuum of water with SMD's radii (but at least 2 Å for metals), then converged the lowest candidates, followed each saddle downhill to both its ends by relaxations in short steps, and gave the vibrations, by differences of its forces. Its basis is def2-SVP on H to F, and def2-TZVP on heavier atoms without the main groups' f functions, with diffuse functions on N, chalcogens and halogens. Every structure, vibration and energy here is from DFT or beyond. ", "energies": "Final energies are single points by PySCF, in the def2-TZVPD basis with density fitting, in SMD's continuum of water at 25 °C, with SMD18's radii for Br and I and at least 2 Å for each metal. Elements past Kr have def2's scalar-relativistic core potentials, and there is no other relativity, no spin–orbit coupling and no counterpoise correction. The second continuum is C-PCM, with 1.2 times the van der Waals radii (1.32 Å for H, and at least 2.4 Å for metals) and no surface tensions. The values in a vacuum are on the same structures. There most ions with two or more negative charges don't bind their last electrons, which only the basis holds in. CCSD(T) is a composite estimate of its basis limit in a vacuum, with ωB97M-V's solvation energy added: Hartree–Fock in quadruple zeta, MP2's correlation extrapolated from triple and quadruple zeta (both by PySCF), and Psi4's DLPNO-CCSD(T) less its local MP2 in triple zeta, with its normal cut-offs, but for a tight one on pairs and looser ones on triples. The bases are jun-cc-pV(n+d)Z for H, B to F and Al to Cl, cc-pwCVnZ for the d block, and aug-cc-pwCVnZ less its highest diffuse shell for the heavier p block, with core potentials from Cu on. The d block's outer cores and the heavier p block's d shells are correlated, and other cores are frozen. On 14 small reactions of ours, the local approximation was 0.014 eV (0.6% of their mean size) from canonical CCSD(T) on average, and at most 0.04 eV (3%), and bound every complex a little too weakly.", "charges_and_bond_orders": "Charges, Wiberg's bond orders (both in intrinsic atomic orbitals) and frontier levels are ωB97M-V's in SMD. Atoms are numbered by their lines in that point's own structure, and angles are in degrees.", "free_energies": "A free energy adds to each method's energy the zero-point and thermal terms of a rigid rotor and harmonic oscillator, with Grimme's free-rotor entropy for soft modes, at 1 mol/L. Each state is the lowest arrangement that was found for it, with no symmetry number or entropy of conformers, so values are for one bond. Changes of conformer and of hydrogen bonds, the moves of protons away from an intermediate's centre or within the reactants' and products' complexes, and a metal's uptake of water are all taken to be fast.", "barriers_and_rates": "The barrier is the largest rise in free energy along the path, from the separate reactants, their complex, or any intermediate that is reached before that rise's top. B3LYP-D4, with estimated thermal terms, judges which minima off the path are so reached. But where such a minimum seemed deep enough to raise the barrier, and its way in lay within about 30 kJ/mol of that top, ωB97M-V at 25 °C settles it for all methods. Every method's barrier is along the path that is lowest by ωB97M-V, which needn't be its own lowest. Rates are Eyring's, with no tunnelling or recrossing. The continuum is that of pure water at 25 °C at every temperature, which is a rough stand-in for a hot or concentrated bath, and its own entropy is counted in the energy. Bringing molecules together costs a gas's entropy here, so a barrier from the separate reactants probably grows too fast with temperature, by roughly 15 kJ/mol in 100 K, and these rates give no reliable activation energy."}, "known_errors": "These calculations missed their check against measurements, in every method. On 31 measured rates of molecules in water, ωB97M-V's barriers are 13 kJ/mol (17%) off on average, which is over a hundredfold in rate. It orders 49 of 53 clearly different pairs of molecules' rates rightly, but its differences are about as far off as the measured ones are large. Against 19 etch rates of Si, Ge and their compounds, each taken as one site's barrier, it's 27 kJ/mol (30%) off, and orders only 16 of 21 clear pairs rightly, so it doesn't predict selectivities. Its 22 activation energies are 30 kJ/mol (51%) too low on average. No molecule tested an oxidation, fluoride's attack on Si, or any bond of Si or Ge but Si–O, and nothing tested HfO₂, ZrO₂, a low-k film or any III–V compound but AlN. For Si–Si and Si–H bonds, ωB97M-V's barriers are 4 kJ/mol (5%) off on average against five etch rates of silicon, in baths with no oxidant. The products' complex is the lowest oxidised form that was found, which may lie further steps beyond the last saddle. In our own tests, three new searches in place of the one, with an earlier and less thorough way of following them up, moved 102 barriers by 4 kJ/mol (6%) on average, 13 of them by over 10, and by at most 26. Converging and vibrating the structures again in a triple-zeta basis on every atom moved 21 smaller cases' barriers by 1.2 kJ/mol (1.4%) on average, and by at most 4. The forces leave out the grid's response. Adding it, on a finer grid, moved 34 structures' free energies by 0.3 kJ/mol on average (0.4% of a typical barrier), and by at most 3.", "separate_reactants": {"about": "The zero of every level is the cluster alone at 1 mol/L, and the etchant together with its waters at 1 mol/L, each in the continuum.", "cluster": {"centre": "Si1", "centre's_charge": 0.39, "centre's_neighbours": [{"atoms": "Si1–Si2", "group": "SiH₃, which leaves", "length_ang": 2.348, "bond_order": 1.01, "charge": 0.39}, {"atoms": "Si1–H3", "group": "H", "length_ang": 1.487, "bond_order": 0.96, "charge": -0.13, "angle_from_the_leaving_atom": 110}, {"atoms": "Si1–H4", "group": "H", "length_ang": 1.487, "bond_order": 0.96, "charge": -0.13, "angle_from_the_leaving_atom": 110}, {"atoms": "Si1–H5", "group": "H", "length_ang": 1.487, "bond_order": 0.96, "charge": -0.13, "angle_from_the_leaving_atom": 110}], "highest_filled_eV": -10.248, "lowest_empty_eV": 1.155}, "etchant_with_its_waters": {"molecules": "Cl₂ + 3 H₂O", "highest_filled_eV": -10.722, "imaginary_modes_counted_as_real_per_cm": ["30i"]}}, "mechanism": "oxidation in one step", "lowest_path_found": [{"point": "the reactants' complex", "molecules": "Si₂H₆ + Cl₂ + 3 H₂O", "free_energy_at_25_C_kJ_per_mol": {"ωB97M-V": 28.4, "PBE0-D3(BJ)": 27.1, "r²SCAN-D4": 29.7, "LC-ωPBE-D3(BJ)": 27.1, "CCSD(T)": 30.4, "ωB97M-V in C-PCM": 35.2}, "energy_without_thermal_terms_by_ωB97M-V_kJ_per_mol": -20.4, "centre": "Si1", "centre's_charge": 0.39, "centre's_neighbours": [{"atoms": "Si1–Si2", "group": "SiH₃, which leaves", "length_ang": 2.349, "bond_order": 1.01, "charge": 0.39}, {"atoms": "Si1–H8", "group": "H", "length_ang": 1.484, "bond_order": 0.96, "charge": -0.13, "angle_from_the_leaving_atom": 112}, {"atoms": "Si1–H9", "group": "H", "length_ang": 1.488, "bond_order": 0.96, "charge": -0.13, "angle_from_the_leaving_atom": 110}, {"atoms": "Si1–H10", "group": "H", "length_ang": 1.487, "bond_order": 0.96, "charge": -0.13, "angle_from_the_leaving_atom": 110}]}, {"point": "saddle 1", "what": "Between the two ends of its descents, Si1–O5 forms, Si2–Cl4 forms, Si1–Si2 breaks, Cl3–Cl4 breaks, H14 moves from O5 to O6 and H16 moves from O6 to O7.", "unstable_mode_per_cm": "227i", "that_mode_mostly_changes": ["Si1–O5", "Si2–Cl4", "Cl3–Cl4", "Si1–Si2"], "free_energy_at_25_C_kJ_per_mol": {"ωB97M-V": 98.9, "PBE0-D3(BJ)": 83.6, "r²SCAN-D4": 77.8, "LC-ωPBE-D3(BJ)": 109.9, "CCSD(T)": 101.4, "ωB97M-V in C-PCM": 101.3}, "energy_without_thermal_terms_by_ωB97M-V_kJ_per_mol": 48.9, "centre": "Si1", "centre's_charge": 0.51, "centre's_neighbours": [{"atoms": "Si1–Si2", "group": "SiH₃, which leaves", "length_ang": 2.491, "bond_order": 0.79, "charge": 0.33}, {"atoms": "Si1–O5", "group": "OH₂", "length_ang": 2.556, "bond_order": 0.11, "charge": -0.78, "hydrogen_bonds_accepted": 0, "angle_from_the_leaving_atom": 165}, {"atoms": "Si1–H8", "group": "H", "length_ang": 1.47, "bond_order": 0.95, "charge": -0.13, "angle_from_the_leaving_atom": 109}, {"atoms": "Si1–H9", "group": "H", "length_ang": 1.47, "bond_order": 0.95, "charge": -0.13, "angle_from_the_leaving_atom": 110}, {"atoms": "Si1–H10", "group": "H", "length_ang": 1.484, "bond_order": 0.9, "charge": -0.14, "angle_from_the_leaving_atom": 86}], "other_changing_bonds": [{"atoms": "Si2–Cl4", "length_ang": 2.905, "bond_order": 0.14}, {"atoms": "Cl3–Cl4", "length_ang": 2.173, "bond_order": 0.79}], "other_imaginary_modes_counted_as_real_per_cm": ["22i"]}, {"point": "the products' complex", "molecules": "SiH₃Cl + SiH₄O + Cl⁻ + H₃O⁺ + H₂O", "free_energy_at_25_C_kJ_per_mol": {"ωB97M-V": -360.6, "PBE0-D3(BJ)": -344.3, "r²SCAN-D4": -349.0, "LC-ωPBE-D3(BJ)": -362.0, "CCSD(T)": -349.6, "ωB97M-V in C-PCM": -354.1}, "energy_without_thermal_terms_by_ωB97M-V_kJ_per_mol": -420.1, "centre": "Si1", "centre's_charge": 0.77, "centre's_neighbours": [{"atoms": "Si1–Si2", "group": "SiH₃(O), which leaves", "length_ang": 4.105, "bond_order": 0, "charge": 1.03}, {"atoms": "Si1–Cl4", "group": "Cl", "length_ang": 2.129, "bond_order": 0.79, "charge": -0.42, "hydrogen_bonds_accepted": 0}, {"atoms": "Si1–H8", "group": "H", "length_ang": 1.472, "bond_order": 0.93, "charge": -0.15}, {"atoms": "Si1–H9", "group": "H", "length_ang": 1.472, "bond_order": 0.93, "charge": -0.15}, {"atoms": "Si1–H10", "group": "H", "length_ang": 1.472, "bond_order": 0.93, "charge": -0.14}]}], "barrier": {"at_25_C_kJ_per_mol": {"ωB97M-V": 98.9, "PBE0-D3(BJ)": 83.6, "r²SCAN-D4": 77.8, "LC-ωPBE-D3(BJ)": 109.9, "CCSD(T)": 101.4, "ωB97M-V in C-PCM": 101.3}, "range_over_the_methods_kJ_per_mol": 32.1, "that_range_as_percent_of_ωB97M-V's_barrier": 32, "by_ωB97M-V_it_runs": "from the separate reactants to saddle 1", "its_parts_by_ωB97M-V_kJ_per_mol": {"energy_in_a_vacuum": 38.8, "the_continuum": 10.1, "zero_point_energy": 4.9, "thermal_enthalpy": 1.8, "minus_T_times_entropy": 43.3}, "the_same_rise_by_the_structures'_B3LYP-D4_kJ_per_mol": 91.4}, "rates": [{"celsius": 25, "barrier_by_ωB97M-V_kJ_per_mol": 98.9, "log10_of_the_rate_per_second_with_1_mol_per_L_of_etchant": {"ωB97M-V": -4.5, "PBE0-D3(BJ)": -1.9, "r²SCAN-D4": -0.8, "LC-ωPBE-D3(BJ)": -6.5, "CCSD(T)": -5.0, "ωB97M-V in C-PCM": -5.0}, "log10_of_the_dilute_rate_constant_from_the_separate_reactants_by_ωB97M-V_L_per_mol_s": -4.5}, {"celsius": 80, "barrier_by_ωB97M-V_kJ_per_mol": 107.5, "log10_of_the_rate_per_second_with_1_mol_per_L_of_etchant": {"ωB97M-V": -3.0, "PBE0-D3(BJ)": -0.8, "r²SCAN-D4": 0.1, "LC-ωPBE-D3(BJ)": -4.6, "CCSD(T)": -3.4, "ωB97M-V in C-PCM": -3.4}}], "net_reaction": {"about": "That bond's reaction with the neutral reagent, between separate molecules in the continuum with no explicit water, each at 1 mol/L but for water, which is pure. The path's own products may differ from these, as by taking up water. Against eight measured equilibria, ωB97M-V's net reactions are 28 kJ/mol (109%) too favourable for the four in which HF replaces a borate's OH, and 6 (47%) off on average for the rest.", "smiles": "ClCl + [SiH3][SiH3] >> [SiH3]Cl + [SiH3]Cl", "free_energy_at_25_C_kJ_per_mol": {"ωB97M-V": -361.0, "PBE0-D3(BJ)": -344.1, "r²SCAN-D4": -354.2, "LC-ωPBE-D3(BJ)": -357.1, "CCSD(T)": -359.1, "ωB97M-V in C-PCM": -358.4}, "energy_without_thermal_terms_by_ωB97M-V_kJ_per_mol": -363.8}, "starts_in_the_search": 8447, "series": ["Si–SiH₃, with H or SiH₃ on the centre, in which what changes is the number of SiH₃ groups on the centre", "Si–SiH₃, with H or OH on the centre, in which what changes is the number of OH groups on the centre", "Si–SiH₃, with H or F on the centre, in which what changes is the number of F groups on the centre", "MH₃–M′H₃, in which what changes is the elements M and M′", "Si–SiH₃, with H or NH₂ on the centre, in which what changes is the number of NH₂ groups on the centre", "SiH₃–SiH₃ with each etchant"], "structures_ang": {"the separate cluster": ["Si 0.959 0.636 -0.232", "Si -0.959 -0.636 0.233", "H 0.786 1.385 -1.506", "H 1.211 1.614 0.860", "H 2.148 -0.247 -0.360", "H -1.225 -1.594 -0.873", "H -0.777 -1.407 1.492", "H -2.143 0.249 0.387"], "the reactants' complex": ["Si 0.577 -0.359 1.904", "Si 0.469 -2.500 0.941", "Cl -3.545 -0.696 0.176", "Cl -1.961 -0.596 -1.168", "O 1.151 1.684 -1.535", "O -0.968 2.882 -0.244", "O -0.039 -0.455 -2.701", "H -0.656 0.422 1.635", "H 0.743 -0.478 3.377", "H 1.741 0.391 1.361", "H 0.774 -2.453 -0.512", "H 1.471 -3.385 1.594", "H -0.878 -3.097 1.132", "H 0.430 2.133 -1.030", "H 1.799 1.419 -0.864", "H -1.269 2.308 0.478", "H -0.753 3.724 0.189", "H 0.446 0.302 -2.276", "H 0.470 -1.245 -2.458"], "saddle 1": ["Si -1.187 0.310 0.229", "Si -2.933 -0.668 -1.255", "Cl 1.674 -1.732 -3.041", "Cl -0.196 -1.142 -2.105", "O 0.062 1.485 2.124", "O 2.623 1.278 1.172", "O 2.674 -1.380 0.401", "H -0.493 1.377 -0.508", "H -0.388 -0.769 0.828", "H -2.308 0.785 1.078", "H -3.714 0.581 -1.474", "H -2.916 -1.408 -2.537", "H -3.622 -1.525 -0.251", "H 1.002 1.474 1.810", "H -0.174 2.424 2.178", "H 2.665 0.346 0.847", "H 2.727 1.824 0.378", "H 2.684 -1.514 -0.561", "H 1.821 -1.745 0.687"], "the products' complex": ["Si 0.847 -0.311 2.349", "Si -0.925 -2.314 -0.766", "Cl 2.364 0.243 -0.315", "Cl -0.222 -0.725 4.143", "O -1.373 1.525 -1.525", "O 0.589 2.624 -0.586", "O -0.277 -0.915 -1.394", "H 1.158 -1.642 1.803", "H -0.103 0.467 1.537", "H 2.025 0.450 2.795", "H 0.106 -3.379 -0.719", "H -1.457 -2.087 0.600", "H -2.029 -2.694 -1.674", "H -1.531 1.794 -2.445", "H -0.338 2.165 -1.023", "H 1.251 1.865 -0.459", "H -1.076 0.573 -1.556", "H 0.610 -0.608 -1.066", "H 0.379 2.968 0.302"]}, "run_times": ["search by a learned potential (OrbMol-v2) plus a model of solvation, 2 runs (11 to 19 atoms): 191 to 1,014 s each on 16 vCPUs (AMD EPYC, Intel Xeon).", "convergence of saddles, with the descents to their ends, by B3LYP-D4 in C-PCM water, in PySCF (19 atoms): 514 s on 8 vCPUs (Intel Xeon).", "relaxation of the lowest candidates by B3LYP-D4 in C-PCM water, in PySCF, 2 runs (19 atoms): 326 to 415 s each on 8 vCPUs (AMD EPYC).", "vibrations by B3LYP-D4 in C-PCM water, in PySCF, 3 runs (19 atoms): 267 to 368 s each on 16 vCPUs (AMD EPYC).", "search by a learned potential (OrbMol-v2) plus a model of solvation, 3 runs (2 to 8 atoms): 12 to 21 s each on 4 vCPUs (AMD EPYC).", "relaxation of the lowest candidates by B3LYP-D4 in C-PCM water, in PySCF, 4 runs (2 to 11 atoms): 12 to 129 s each on 4 vCPUs (AMD EPYC).", "vibrations by B3LYP-D4 in C-PCM water, in PySCF, 4 runs (2 to 11 atoms): 7 to 152 s each on 4 vCPUs (AMD EPYC).", "def2-TZVPD single points in PySCF, in four functionals in SMD water, and in ωB97M-V also in C-PCM and a vacuum, 7 runs (2 to 19 atoms): 25 to 369 s each on 4 vCPUs (AMD EPYC)."]}